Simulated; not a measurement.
{"formula": "SrCa2O3", "space_group": "P-3m1", "property": "point defect", "of": {"defect": "interstitial O"}, "method": {"name": "HSE06 supercell at one k-point, with the atoms held where r²SCAN left them after a search in PBEsol, and corrected for its size", "program": "VASP 6.6.1, with our DFT code for the band gap and the permittivities, and pydefect 0.10.1 for the correction"}, "notes": ["Charges from +2 to −2 were calculated, in a supercell of 54 atoms whose images lie 10.4 Å apart. There, at one mean-value k-point, away from Γ, VASP relaxed 18 defect structures with PBEsol, and then, with r²SCAN, the best at each charge that the defect held. A relaxation stops, often at its first step in the second functional, once it is predicted to gain under 4 meV more in the first or 8 meV in the second, and that gain is counted. One that runs out of steps may have up to 50 meV left. The size correction (after Kumagai and Oba) uses a static permittivity of 15.2 to 15.3 by axis.", "Each charge's spin was chosen at a k-point that splits degenerate levels, and in PBEsol unless another came close there, so a higher one may be the true one. Only its likeliest places were calculated, so a lower one may have been missed. Only the nearest neighbours are listed, so longer bonds may be left out.", "The remaining notes are on the crystal's structure and ground state.", "The gap in r²SCAN is typically 20 to 30% too narrow, by our tests."], "caution": "Some of these results are doubtful; see the notes after them.", "values": {"host_band_gap_eV": 5.0, "stable_charges": [1, 0, -2], "transition_levels": [{"charges": "+1/0", "above_valence_band_eV": 0.27, "below_conduction_band_eV": 4.74}, {"charges": "0/-2", "above_valence_band_eV": 3.27, "below_conduction_band_eV": 1.73}]}, "structure": {"cell": {"a": 3.474, "c": 8.536}, "sites": [["Sr", "1a", 0, 0, 0], ["Ca", "2d", "1/3", "2/3", 0.3401], ["O", "1b", 0, 0, 0.5], ["O", "2d", "1/3", "2/3", 0.8198]], "relaxed_in": "r²SCAN", "starting_structure": "a calculated one from the Open Quantum Materials Database"}, "ground_state": {"method": "r²SCAN", "program": "our DFT code", "energy_above_hull_meV_per_atom": 25, "magnetic_order": "none"}, "notes_on_the_results": {"notes": ["VASP then ran HSE06 on four of the defect's structures and on the perfect cell, with the atoms held. Those are the states that were stable in r²SCAN or might become so, and the hybrid hasn't tested any other charge. The valence-band top is the perfect cell's highest level, moved by r²SCAN's step from its k-point to the true top, and the gap of 5.0 eV is HSE06's by our DFT code.", "As the Fermi level rises through the gap, the defect's charge goes from +1 to 0, then −2. (+1/0) lies 0.27 eV above the valence-band top and 4.74 eV below the conduction-band bottom. (0/−2) lies 3.27 eV above the valence-band top and 1.73 eV below the conduction-band bottom. It takes more than one electron at once (negative U), and there the charge −1 lies 0.49 eV higher.", "Counting from the valence-band top, the study from r²SCAN's energies, in the same gap, has (+1/0) at 0.60 eV; (0/−2) at 3.13 eV.", "At a charge of −2, it has 1 Ca at 2.09 Å, 3 Sr at 2.17 Å and 2 O at 2.55 Å. At a charge of 0, it has 1 O at 1.47 Å, and one O atom has moved 0.7 Å away from it. At a charge of +1, with one unpaired electron and 61% of the atoms' spin on two O, it has 1 O at 1.43 Å, and one O atom has moved 0.7 Å away from it.", "At a charge of +1, HSE06 leaves a force of 2.5 eV/Å, net of any in the perfect cell, on an atom, so that state might gain up to some tenths of an eV by relaxing.", "HSE06 often makes so wide a gap too narrow, by a few tenths of an eV or, in the widest, by over 2 eV, so levels may lie further from one edge or both than is given, and one just inside the true gap may be missed."], "on_the_method": {"known_error": "This sort of defect wasn't checked systematically, but donors' levels deeper than 0.1 eV were 0.3 eV from measured ones on average, and anion vacancies' 0.5 eV."}}, "run_times": {"this_property": ["Our DFT code, r²SCAN single point (6 atoms, 144 k-points): 4 s on 4 vCPUs (AMD EPYC).", "Our DFT code, HSE06 single point with band energies (6 atoms, 81 k-points, bands at 1 k-point): 15 s on 16 vCPUs (AMD EPYC).", "Our DFT code, r²SCAN single point with band energies (6 atoms, 243 k-points, bands at 4 k-points): 5 s on 4 vCPUs (AMD EPYC).", "Our DFT code, r²SCAN DFPT Γ-point phonons, permittivity and Born charges with their ground state (6 atoms, 144 k-points, further k-points of its own for the field's response): 31 s on 4 vCPUs (AMD EPYC).", "pydefect, finite-size charge corrections, 20 runs: 2 to 3 s each on 4 vCPUs (AMD EPYC), summing to 41 s.", "Its runs, timed or not, include those on the perfect crystal, and the semilocal search for the defect's structures."]}}